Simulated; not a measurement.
{"formula": "Sc2FeRh5B2", "space_group": "P4/mbm", "property": "optical response and colour of a metal", "method": {"name": "r²SCAN", "program": "dft", "known_error": "In our tests on 21 metals, its reflectance near 633 nm missed the measured one by 4 percentage points in the median, but by 19 to 28 in copper, TiN and AuAl₂, and in an earlier test by 38 in VN."}, "notes": ["The spectrum is that of independent particles, without local fields or spin–orbit coupling. The free electrons' damping isn't calculated, but taken as 0.1 eV. The transitions between bands are smeared by 0.1 eV, and their lifetimes, which would smooth peaks and dips, are left out.", "A reflectance is a flat surface's at normal incidence, and the colour is that of its mirror reflection in daylight. They and ε are means over polarisations. The film is free-standing and has that mean ε, and the sunlight is AM1.5G. The sphere is far smaller than the wavelength, and a value for a range is a mean over photon energy.", "These are the figures of the magnetic order that is given, and can change much with that order. The plasma energy and colour can be far off if the moments are false.", "The lowest plasmon is taken as the first energy at which ε₁ rises through zero with an ε₂ under 2, or under 5 if that zero is sharp. The strongest peak of energy loss can lie far higher. Over 8 eV ε₁ often grazes zero, so the plasmon can be many eV wide, and another zero could have counted. Its energy hasn't been tested against measurement.", "The remaining notes are on the crystal's structure and ground state.", "r²SCAN can give a metal moments that are too large, or that the real one lacks, and can choose the wrong order."], "structure": {"cell": {"a": 9.262, "c": 3.053}, "sites": [["Sc", "4g", 0.1749, 0.6749, 0], ["Fe", "2a", 0, 0, 0], ["Rh", "2c", 0, 0.5, 0.5], ["Rh", "8j", 0.0706, 0.2156, 0.5], ["B", "4g", 0.3756, 0.8756, 0]], "relaxed_in": "r²SCAN", "starting_structure": "a measured one from the Crystallography Open Database"}, "values": {"unscreened_plasma_energy_of_free_electrons_eV": 2.62, "least_unscreened_plasma_energy_over_polarisations_eV": 1.89, "polarisation_of_plasmon_and_onset": "along c", "lowest_plasmon_eV": 21.09, "interband_onset_eV": null, "reflectance_percent": {"450 nm": 49, "550 nm": 55, "633 nm": 54, "650 nm": 55}, "permittivity_at_633_nm": {"ε1": 6.1, "ε2": 25}, "interband_ε2": {"0.5 eV": 34, "0.75 eV": 31, "1 eV": 33, "1.25 eV": 29, "1.5 eV": 28, "2 eV": 25, "3 eV": 19, "5 eV": 11}, "colour_CIELAB": {"L*": 78, "a*": -1, "b*": 4, "C*": 4}, "sunlight_absorbed_by_an_opaque_piece_percent": 45, "daylight_through_a_10_nm_film_percent": 19, "width_of_hyperbolic_range_eV": 0.0, "absorption_of_a_small_sphere_in_water_um2_per_um3": {"400 to 700 nm": 11, "700 to 1350 nm": 3.8}, "mean_interband_ε2_from_800_to_2500_nm": 31}, "ground_state": {"method": "r²SCAN", "program": "dft", "energy_above_hull_meV_per_atom": 0, "magnetic_order": "ferromagnetic"}, "notes_on_the_results": {"notes": ["The free electrons' plasma energy is 2.62 eV (1.9 across c and 3.7 along c). The plasmon is given for light polarised along c, where the crystal conducts best. That polarisation's ε₁ first rises through zero at 0.59 eV, but with an ε₂ of 25 that is too damped to count as a plasmon. The lowest zero that is sharp, or has little loss, is the plasmon at 21.09 eV.", "For light polarised along c, the ε₂ of the transitions between bands is already over 1 at 0.3 eV, the lowest energy that is looked at, so no onset is given. A clear window, in which it stays under 1 just above the plasmon, is looked for only where the plasmon lies under 5 eV.", "At 633 nm, depending on the polarisation, it reflects 52% across c and 58% along c, a contrast of 6 points.", "The absorption of a small sphere of it in water has no strong, clear peak between 0.5 and 5 eV, but rises to 49 μm² per μm³ by 5 eV. The sphere's plasmon needs ε₁ near −3.5 and a small ε₂.", "From 3.95 eV to 4.53 eV, ε₁ is negative for one polarisation and positive for another, and that is the widest of several such stretches. But to count as hyperbolic it has to be larger in size than ε₂ in both, and no such range is 0.05 eV wide. Within that stretch it comes nearest at 4.12 eV, where ε is 0.60 + 13i across c and −0.64 + 14i along c."]}, "run_times": {"this_property": ["r²SCAN single point with independent-particle optics (20 atoms, 320 k-points, 163 empty bands, spin-polarised): 66 min on 16 vCPUs (AMD EPYC)."]}}